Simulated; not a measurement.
{"formula": "Y2MnIr3Ge4", "space_group": "P-4m2", "property": "relaxed structure and formation energy", "method": {"name": "r²SCAN", "program": "dft", "known_error": "On magnetic metals in our tests, it missed measured formation enthalpies by 0.08 eV per atom and volumes by 2% on average. Its competing phases and elements may have used any of our builds. Put on one zero, their energies agreed within 0.13 meV per atom in nine of ten, but about one magnetic run in fifty ended in another state."}, "notes": ["A learned potential took the relaxation's first steps, and DFT finished it. No distortion of lower symmetry was looked for, except any that an order of spins or orbitals brings, so the crystal may be unstable against one.", "The values with spin–orbit coupling rest on a further run, with no atom moved and the spins started along c. All the others leave it out.", "The hull is built from a list of measured and predicted phases of these elements, in the same method. Most of those were relaxed by a learned potential and then loosely by DFT, which in a few left the potential's cell as it was.", "In our tests the cohesive energies of 22 transition metals missed by 0.4 eV per atom on average, and a compound carries its elements' errors in proportion.", "The states at the Fermi level are averaged over about 0.1 eV.", "A label such as Ir1 counts that element's sites, in the structure's order.", "The formation energy is relative to hcp Y (ferromagnetic in r²SCAN, unlike the real metal; the moments lower that metal by about 40 meV per Y atom), antiferromagnetic δ-Mn (lower in r²SCAN than its usual form), fcc Ir and diamond Ge.", "Our list of phases has no other structure of this formula, so none was compared.", "r²SCAN can give a metal moments that are too large, or that the real one lacks, and can choose the wrong order."], "structure": {"cell": {"a": 4.137, "c": 10.442}, "sites": [["Y", "2g", 0, 0.5, 0.2542], ["Mn", "1a", 0, 0, 0], ["Ir", "1b", 0.5, 0.5, 0], ["Ir", "2g", 0, 0.5, 0.6277], ["Ge", "1c", 0.5, 0.5, 0.5], ["Ge", "1d", 0, 0, 0.5], ["Ge", "2g", 0, 0.5, 0.8601]], "relaxed_in": "r²SCAN", "before_relaxation": {"source": "a calculated one from the Alexandria database", "space_group": "P-4m2", "cell": {"a": 4.133, "c": 10.575}, "sites": [["Y", "2g", 0, 0.5, 0.2492], ["Mn", "1a", 0, 0, 0], ["Ir", "1b", 0.5, 0.5, 0], ["Ir", "2g", 0, 0.5, 0.6314], ["Ge", "1c", 0.5, 0.5, 0.5], ["Ge", "1d", 0, 0, 0.5], ["Ge", "2g", 0, 0.5, 0.8636]]}}, "values": {"formation_energy_eV_per_atom": -0.761, "energy_above_hull_meV_per_atom": 43, "cohesive_energy_eV_per_atom": 5.6, "band_gap_eV": 0.0, "states_at_fermi_level_per_eV_per_atom": 0.51, "unenhanced_sommerfeld_coefficient_mJ_per_K2_per_mol_of_atoms": 1.21, "density_g_per_cm3": 10.22, "volume_Å3_per_atom": 17.87, "magnetic_order": "antiferromagnetic", "kind_of_order_is_decided_in_this_method": true, "net_moment_μB_per_formula_unit": 0.0, "formation_energy_with_spin_orbit_eV_per_atom": -0.755, "band_gap_with_spin_orbit_eV": 0.0, "states_at_fermi_level_with_spin_orbit_per_eV_per_atom": 0.52, "dimensions_of_bonding": 3, "is_polar": false, "nearest_neighbours_Å": {"Ir–Ge": 2.43, "Mn–Ge": 2.53, "Y–Ge": 3.16}, "neighbours": {"Y": "8 Ge (4 at 3.16 and 4 at 3.30 Å), 6 Ir (4 at 3.17 and 2 at 3.37 Å) and 2 Mn at 3.37 Å", "Mn": "4 Ge at 2.53 Å, 4 Ir at 2.93 Å and 4 Y at 3.37 Å", "Ir1": "4 Ge at 2.53 Å, 4 Mn at 2.93 Å and 4 Y at 3.37 Å", "Ir2": "5 Ge (1 at 2.43 and 4 at 2.46 Å) and 4 Y at 3.17 Å", "Ge1 and Ge2": "4 Ir at 2.46 Å, 4 Ge at 2.93 Å and 4 Y at 3.30 Å [distorted cuboctahedron]", "Ge3": "3 Ir (1 at 2.43 and 2 at 2.53 Å), 2 Mn at 2.53 Å and 4 Y at 3.16 Å"}, "shortest_distances_of_other_pairs_Å": {"Ir–Ir": 3.96}, "lowest_mixture_of_other_formulas": [{"formula": "YIrGe2", "space_group": "Immm", "share_of_atoms": 0.554, "formation_energy_eV_per_atom": -0.875, "structure_is_from": "the Materials Project"}, {"formula": "Y4Ir7Ge6", "space_group": "Im-3m", "share_of_atoms": 0.262, "formation_energy_eV_per_atom": -0.942, "structure_is_by_analogy": true}, {"formula": "Mn3Ir", "space_group": "Pm-3m", "share_of_atoms": 0.092, "formation_energy_eV_per_atom": -0.363, "structure_is_by_analogy": true}, {"formula": "MnIrGe", "space_group": "Ima2", "share_of_atoms": 0.092, "formation_energy_eV_per_atom": -0.421, "structure_is_by_analogy": true}], "energy_above_that_mixture_meV_per_atom": 43}, "run_times": {"relaxation_and_ground_state": ["The learned potential PET-OMat, first guess at the structure, which DFT may not use (10 atoms): 13 s on 4 vCPUs (Intel Xeon).", "r²SCAN single point, 3 runs (10 atoms, spin-polarised): from 16 s (64 k-points) to 41 s (486 k-points) on 4 vCPUs (AMD EPYC), summing to 80 s.", "r²SCAN single point, 7 runs (20 atoms, spin-polarised): from 12 s (128 k-points, light settings) to 47 s (240 k-points) on 16 vCPUs, summing to 3.0 min.", "r²SCAN relaxation, 3 runs (spin-polarised): from 22 s (10 atoms, 256 k-points, 6 steps) to 49 s (20 atoms, 120 k-points, 4 steps) on 16 vCPUs (AMD EPYC), summing to 95 s.", "r²SCAN single point with band energies (20 atoms, 240 k-points, bands at 147 k-points, spin-polarised): 98 s on 16 vCPUs (AMD EPYC).", "r²SCAN single point with density of states (20 atoms, 72 k-points, 576-point k-mesh for the density of states, spin-polarised): 72 s on 16 vCPUs (AMD EPYC).", "r²SCAN+SOC single point with density of states (20 atoms, 72 k-points, 576-point k-mesh for the density of states): 3.0 min on 16 vCPUs (AMD EPYC).", "Together these used 2.9 vCPU-hours."]}}